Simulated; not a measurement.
{"formula": "Ba2PdAl3", "space_group": "P6_3/mmc", "property": "plasma frequency and Fermi velocity", "method": {"name": "r²SCAN", "program": "The DFT code and BoltzTraP2 26.3.1", "known_error": "In our tests on 28 metals, its plasma frequencies missed the measured ones by 13% in the median and were mostly too high, most of all in the magnets Fe and FeSn, at 1.7 and 2.6 times the measured."}, "notes": ["BoltzTraP2 interpolated the bands from 80 irreducible k-points. The sums over the Fermi surface are at 300 K, without spin–orbit coupling. The plasma frequency is Drude's, unscreened. All electrons are taken to have one mean free path λ, which isn't calculated. Correlations that make electrons heavier are left out."], "values": {"plasma_frequency_eV": 3.57, "rms_fermi_velocity_1e5_m_per_s": 4.74, "resistivity_times_mean_free_path_1e-16_ohm_m2": 19.8, "lowest_plasma_frequency_eV": 3.51, "highest_plasma_frequency_eV": 3.7, "resistivity_times_mean_free_path_along_best_axis_1e-16_ohm_m2": 17.9, "resistivity_times_mean_free_path_along_worst_axis_1e-16_ohm_m2": 20.9}, "structure": {"cell": {"a": 6.289, "c": 8.943}, "sites": [["Ba", "4f", "1/3", "2/3", 0.0483], ["Pd", "2a", 0, 0, 0], ["Al", "6h", 0.8585, 0.717, 0.25]], "relaxed_in": "r²SCAN", "starting_structure": "a calculated one from the Alexandria database"}, "ground_state": {"method": "r²SCAN", "program": "dft", "energy_above_hull_meV_per_atom": 104, "magnetic_order": "none"}, "notes_on_the_results": {"notes": ["The plasma frequency is 3.51 eV in the ab plane and 3.70 along c, with a root mean square of 3.57. On their own k-mesh, these sums have 0.55 states per eV and atom at the Fermi level.", "The resistivity times λ is 20.9 × 10⁻¹⁶ Ω m² in the ab plane and 17.9 along c, with a harmonic mean of 19.8."]}, "run_times": {"this_property": ["r²SCAN single point with band energies, 3 runs (12 atoms, 245 k-points): from 7 s (bands at 40 k-points) to 13 s (bands at 320 k-points) on 16 vCPUs (AMD EPYC), summing to 27 s.", "BoltzTraP2, band interpolation and Boltzmann transport, 2 runs (12 atoms, 6 bands): 4 s (80 irreducible k-points) and 6 s (40 irreducible k-points) on 4 vCPUs (AMD EPYC).", "Together these used 7.9 vCPU-minutes."]}}